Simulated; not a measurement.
{"formula": "La2InAl5", "space_group": "Amm2", "property": "optical response and colour of a metal", "method": {"name": "r²SCAN", "program": "dft", "known_error": "In our tests on 21 metals, its reflectance near 633 nm missed the measured one by 4 percentage points in the median, but by 19 to 28 in copper, TiN and AuAl₂, and in an earlier test by 38 in VN."}, "notes": ["The spectrum is that of independent particles, without local fields or spin–orbit coupling. The free electrons' damping isn't calculated, but taken as 0.1 eV. The transitions between bands are smeared by 0.1 eV, and their lifetimes, which would smooth peaks and dips, are left out.", "A reflectance is a flat surface's at normal incidence, and the colour is that of its mirror reflection in daylight. They and ε are means over polarisations. The film is free-standing and has that mean ε, and the sunlight is AM1.5G. The sphere is far smaller than the wavelength, and a value for a range is a mean over photon energy.", "r²SCAN misplaces the f levels of La, so the transitions from or to them are unreliable.", "The lowest plasmon is taken as the first energy at which ε₁ rises through zero with an ε₂ under 2, or under 5 if that zero is sharp. The strongest peak of energy loss can lie far higher. Over 8 eV ε₁ often grazes zero, so the plasmon can be many eV wide, and another zero could have counted. Its energy hasn't been tested against measurement."], "structure": {"cell": {"a": 4.649, "b": 6.831, "c": 11.711}, "sites": [["La", "2a", 0, 0, 0], ["La", "2b", 0.5, 0, 0.3235], ["In", "2a", 0, 0, 0.5158], ["Al", "2b", 0.5, 0, 0.8018], ["Al", "4d", 0, 0.2023, 0.7351], ["Al", "4e", 0.5, 0.2056, 0.6004]], "relaxed_in": "r²SCAN", "starting_structure": "a calculated one from the Open Quantum Materials Database"}, "values": {"unscreened_plasma_energy_of_free_electrons_eV": 3.45, "least_unscreened_plasma_energy_over_polarisations_eV": 2.62, "polarisation_of_plasmon_and_onset": "along a", "lowest_plasmon_eV": 12.95, "interband_onset_eV": null, "reflectance_percent": {"450 nm": 60, "550 nm": 63, "633 nm": 65, "650 nm": 64}, "permittivity_at_633_nm": {"ε1": -7.7, "ε2": 30}, "interband_ε2": {"0.5 eV": 36, "0.75 eV": 34, "1 eV": 42, "1.25 eV": 38, "1.5 eV": 38, "2 eV": 28, "3 eV": 13, "5 eV": 9.5}, "plasmonic_quality_−ε1/ε2_at_633_nm": 0.25, "colour_CIELAB": {"L*": 84, "a*": 0, "b*": 3, "C*": 3}, "sunlight_absorbed_by_an_opaque_piece_percent": 38, "daylight_through_a_10_nm_film_percent": 17, "width_of_hyperbolic_range_eV": 0.0, "absorption_of_a_small_sphere_in_water_um2_per_um3": {"400 to 700 nm": 13, "700 to 1350 nm": 3.6}, "mean_interband_ε2_from_800_to_2500_nm": 38}, "ground_state": {"method": "r²SCAN", "program": "dft", "energy_above_hull_meV_per_atom": 24, "magnetic_order": "none"}, "notes_on_the_results": {"notes": ["The free electrons' plasma energy is 3.45 eV (4.7 along a, 2.6 along b and 2.6 along c). The plasmon is given for light polarised along a, where the crystal conducts best. That polarisation's ε₁ first rises through zero at 1.10 eV, but with an ε₂ of 34 that is too damped to count as a plasmon. The lowest zero that is sharp, or has little loss, is the plasmon at 12.95 eV.", "Up to 8 eV, the mean ε₂ of the transitions between bands has a local peak of 42 at 1.0 eV. For light polarised along a, the ε₂ of the transitions between bands is already over 1 at 0.3 eV, the lowest energy that is looked at, so no onset is given. A clear window, in which it stays under 1 just above the plasmon, is looked for only where the plasmon lies under 5 eV.", "At 633 nm, by axis, ε is −17 + 34i along a, −2.6 + 28i along b and −3.8 + 30i along c. Depending on the polarisation, it reflects 71% along a, 61% along b and 62% along c, a contrast of 11 points by the unrounded values.", "The absorption of a small sphere of it in water has no strong, clear peak between 0.5 and 5 eV, but rises to 55 μm² per μm³ by 5 eV. The sphere's plasmon needs ε₁ near −3.5 and a small ε₂.", "From 0.38 eV to 1.10 eV, ε₁ is negative for one polarisation and positive for another, and that is the widest of several such stretches. But to count as hyperbolic it has to be larger in size than ε₂ in both, and no such range is 0.05 eV wide. Within that stretch it comes nearest at 0.72 eV, where ε is −23 + 29i along a, 25 + 35i along b and 27 + 44i along c."]}, "run_times": {"this_property": ["r²SCAN single point with independent-particle optics (8 atoms, 336 k-points, 168-point k-mesh for the optics, 103 bands, k·p interpolation between the k-points): 79 s on 4 vCPUs (AMD EPYC)."]}}